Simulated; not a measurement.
{"formula": "NbBr5", "space_group": "P-1", "property": "the paramagnet's gap, local moments and mass enhancement, from its d electrons' repulsion", "method": {"name": "DFT+DMFT, starting from the crystal as relaxed in r²SCAN+rVV10", "program": "w2dynamics 1.1.5; Quantum ESPRESSO 7.5; TRIQS 4.0.2", "settings": {"double_counting": "following", "bands": "pbesol", "kelvin": 600, "anion_u": true}, "run_in": "PBEsol+DMFT at 600 K", "by_quantity": ["band gap: PBEsol+DMFT at 600 K, paramagnetic"], "in_general": "Dynamical mean-field theory solves open d shells' density–density repulsion by quantum Monte Carlo, without magnetic order, spin–orbit coupling or correlations between atoms. It starts from DFT, with a fixed U lowering anions' p levels. U is from linear response (±0.5 eV), and J 70% of the atom's. Gaps are mostly within 1 eV of measurement (Fe₂O₃'s is nearly doubled), γ within about threefold. Some Mott insulators stay metallic. This calculation starts from PBEsol's bands. In our tests its gaps on r²SCAN's and PBEsol's bands differed by up to about 0.8 eV, either way. On r²SCAN's its γ was lower in 9 of 10 metals, typically by 15%, and so further below measurement in 8. On r²SCAN's bands over a third of the high-spin oxides of Mn, Fe and Co didn't settle, and so got no values. On PBEsol's, the fluoride MnF₂'s gap is 2 to 4 eV too narrow. Quantum ESPRESSO gives the bands and U. TRIQS gives the orbitals and lattice sums, and w2dynamics the Monte Carlo, which TRIQS repeats. Our own scripts run the loop, fit the self-energy, and derive gaps, masses and γ.", "caveats": ["A broad band may give none, though it holds many states. The gap is found from a self-energy that is continued from imaginary frequencies, so gaps that differ by under about 0.4 eV may differ only by noise.", "Hund's coupling, the double counting and the use of a U on anions were chosen here to suit measured gaps, masses and heat capacities, perhaps including this crystal's."]}, "notes": ["DFT+DMFT of the paramagnet at 600 K, by w2dynamics and TRIQS on Quantum ESPRESSO's PBEsol bands without spin. The p levels are lowered by a fixed U, from linear response in other compounds: 3 eV on Br. The d shells have U from linear response and J at 70% of the free atom's: 3.0 and 0.48 eV for Nb."], "structure": {"cell": {"a": 6.485, "b": 7.067, "c": 9.614, "alpha": 108.93, "beta": 90.89, "gamma": 116.15}, "sites": [["Nb", "2i", 0.1073, 0.2225, 0.2236], ["Br", "2i", 0.0763, 0.8139, 0.5621], ["Br", "2i", 0.1236, 0.6156, 0.8516], ["Br", "2i", 0.2479, 0.1873, 0.9547], ["Br", "2i", 0.3105, 0.0051, 0.2484], ["Br", "2i", 0.4559, 0.5861, 0.3348]], "relaxed_in": "r²SCAN+rVV10", "starting_structure": "a measured one from the Crystallography Open Database"}, "values": {"paramagnet's_state_by_DMFT_(insulator_semimetal_bad_metal_damped_metal_or_Fermi_liquid)": "insulator", "paramagnet's_gap_by_DMFT_in_eV": 1.7, "magnetic_ions'_share_of_the_states_at_the_poorer_edge_of_the_gap_by_DMFT_taken_as_0_if_there_is_no_gap_or_a_wide_band_sets_it_in_%": 0, "mass_enhancement_by_DMFT": null, "electronic_heat_capacity_coefficient_γ_by_DMFT_per_formula_unit_in_mJ/(mol_K²)": null, "paramagnet's_largest_lasting_local_moment_along_one_axis_by_DMFT_in_μB": 0.0, "largest_instantaneous_local_moment_along_one_axis_by_DMFT_in_μB": 1.59}, "notes_on_the_results": {"notes": ["The paramagnet is an insulator, with a gap of 1.7 eV, where the bands have a gap of 1.7 eV. In their nearest 0.5 eV, the main bodies of states are 2% Nb d on the filled side and 69% Nb d on the empty one.", "Nb's d shell holds 3.26 electrons with its share of the bonds (3.39 in the bands), and that number fluctuates by ±1.11. Electrons in each orbital, lowest level first: t₂g 0.58; t₂g 0.61; t₂g 0.61; eg 0.72; eg 0.75.", "Nb's moment is 1.59 μB at any instant, as a root mean square along one axis, and 0.05 μB of that lasts rather than being screened. Its d states peak at about −3.6, +1.1 and +3.6 eV from the middle of the gap. Peaks that lie over 1 eV away are rough, and may merge. A broad band may give none, though it holds many states. The gap is found from a self-energy that is continued from imaginary frequencies, so gaps that differ by under about 0.4 eV may differ only by noise."]}, "run_times": {"this_calculation": ["Quantum ESPRESSO, DFPT@PBEsol linear-response Hubbard U with its ground state (12 atoms, 1 perturbed atom, coarse k- and q-meshes): 2.2 min on 16 vCPUs (Intel Xeon)."]}}